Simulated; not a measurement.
{"material": "La(001) on Y-ended YB₂(0001) (aluminium diboride structure)", "family": "metal films on borides", "design": {"metal": "La(001)", "substrate": "YB2(0001):Y"}, "interface": "La(001) on Y-ended YB₂(0001) (aluminium diboride structure)", "metal_structure": "fcc", "model": "A clean film on a clean face, at 0 K. It is strained to a common cell with at least six of its atoms to a layer, and never to a smaller one or a multiple of that, even where the two lattices match, so it usually meets the face at many different sites. The work of adhesion is the work to part them, or twice the metal's surface energy if that is less. The contact angle follows from it by the Young–Dupré equation.", "method": "r²SCAN+rVV10 with PAW, in the DFT code. The learned potential PET-MAD searched for the face's reconstruction and the film's placing, and DFT relaxed the lowest that it found, with the ceramic's lower half held and the film's outer layers rigid. There is no dipole correction. Each material's crystal, the ceramic's surface energy and the metal's were calculated once beforehand, and aren't among this design's timed runs. The crystals are from the DFT code, and a surface energy whose method isn't given above is from the DFT code.", "check_against_measurements": {"summary": "The work of adhesion was compared with published wetting, mostly read at second hand (Samsonov 1973, Passerone 2006 and 2007, and others). Nearly all is of liquid drops, whose works were divided by 0.78, the median ratio of the liquids' measured tensions to the calculated surface energies. On 18 pairs, changes were 1.21 J/m² off, against 1.36 for predicting none. All 18 were calculated to wet fully, though 13 were measured at over 90°, perhaps on oxidised faces. Each value is then twice the metal's surface energy, whatever the substrate. With one disputed pair, Cu on TiB₂, the method is no better than predicting no change. The height is unchecked. Those pairs are all on TiB₂, ZrB₂ and HfB₂, so the other borides are unchecked, as are films of Sb, Bi and compounds.", "properties": {"work of adhesion": {"bar": "missed, with an error in a change of 1.21 J/m² where at most 0.45 was allowed, and 55% of signs right where 80% were needed", "least_change_taken_as_resolved": "1.3 J/m²"}}}, "warnings": ["This face's ending names its highest atoms, or an ionic crystal's highest cation, which needn't make up its whole outer plane."], "work_of_adhesion_J_per_m2": 1.65, "work_to_part_J_per_m2": 1.65, "work_to_part_before_sides_relax_J_per_m2": 1.68, "work_to_part_by_PET_MAD_J_per_m2": 1.32, "given_back_as_sides_relax_J_per_m2": {"film": 0.01, "ceramic": 0.02}, "contact_angle_degrees": 14, "metal_surface_energy_J_per_m2": 0.84, "ceramic_surface_energy_mean_of_both_faces_J_per_m2": 3.16, "first_layer_above_highest_ceramic_atom_angstrom": 3.21, "first_layer_to_nearest_ceramic_atom": {"La–B": {"least_angstrom": 5.18, "mean_angstrom": 5.25, "film_atoms": 8, "film_atoms_near_the_least": 8, "near_means_within_angstrom": 0.35}, "La–Y": {"least_angstrom": 3.44, "mean_angstrom": 3.54, "film_atoms": 8, "film_atoms_near_the_least": 8, "near_means_within_angstrom": 0.35}}, "in_the_top_angstrom_of_a_cell_of_the_bare_face": "1 Y", "area_angstrom2": 112.8, "film_principal_strains": [0.0637, -0.031], "angle_as_laid_between_film_shortest_in_plane_bond_and_face_shortest_repeat_degrees": 5.2, "k_mesh": [3, 2, 1], "crystals": ["YB₂ is indexed in P6/mmm, with a = 3.294 Å, c = 3.857 Å, as DFT relaxed it. It started from the Crystallography Open Database's entry 1510853, which PET-MAD relaxed first."], "structure_relaxed_by_PET_MAD": {"cell_angstrom": [[-8.236, 2.853, 0.0], [-6.589, -11.412, 0.0], [0.0, 0.0, 31.763]], "elements": ["B", "B", "B", "B", "B", "B", "B", "B", "B", "B", "B", "B", "B", "B", "B", "B", "B", "B", "B", "B", "B", "B", "B", "B", "Y", "Y", "Y", "Y", "Y", "Y", "Y", "Y", "Y", "Y", "Y", "Y", "B", "B", "B", "B", "B", "B", "B", "B", "B", "B", "B", "B", "B", "B", "B", "B", "B", "B", "B", "B", "B", "B", "B", "B", "Y", "Y", "Y", "Y", "Y", "Y", "Y", "Y", "Y", "Y", "Y", "Y", "B", "B", "B", "B", "B", "B", "B", "B", "B", "B", "B", "B", "B", "B", "B", "B", "B", "B", "B", "B", "B", "B", "B", "B", "Y", "Y", "Y", "Y", "Y", "Y", "Y", "Y", "Y", "Y", "Y", "Y", "La", "La", "La", "La", "La", "La", "La", "La", "La", "La", "La", "La", "La", "La", "La", "La", "La", "La", "La", "La", "La", "La", "La", "La", "La", "La", "La", "La", "La", "La", "La", "La"], "positions_angstrom": [[-8.238, -6.657, 5.5], [-11.533, -6.657, 5.5], [-6.591, -9.51, 5.5], [-6.591, -3.804, 5.5], [-9.886, -3.804, 5.5], [-4.944, -6.657, 5.5], [-4.944, -0.951, 5.5], [-8.238, -0.951, 5.5], [-3.297, -3.804, 5.5], [-9.886, -9.51, 5.5], [-6.591, 1.902, 5.5], [-1.65, -0.951, 5.5], [-6.586, -7.608, 5.5], [-9.881, -7.608, 5.5], [-13.175, -7.608, 5.5], [-4.939, -4.755, 5.5], [-8.234, -4.755, 5.5], [-11.528, -4.755, 5.5], [-3.292, -1.902, 5.5], [-6.586, -1.902, 5.5], [-9.881, -1.902, 5.5], [-8.234, -10.461, 5.5], [-4.939, 0.951, 5.5], [-8.234, 0.951, 5.5], [-4.942, -8.559, 7.255], [-8.236, -8.559, 7.255], [-11.53, -8.559, 7.255], [-3.294, -5.706, 7.255], [-6.589, -5.706, 7.255], [-9.883, -5.706, 7.255], [-1.647, -2.853, 7.255], [-4.942, -2.853, 7.255], [-8.236, -2.853, 7.255], [-6.589, -11.412, 7.255], [-3.294, 0.0, 7.255], [-6.589, 0.0, 7.255], [-8.236, -6.657, 9.24], [-11.531, -6.657, 9.24], [-6.589, -9.51, 9.24], [-6.589, -3.804, 9.24], [-9.884, -3.804, 9.24], [-4.942, -6.657, 9.24], [-4.942, -0.951, 9.24], [-8.236, -0.951, 9.24], [-3.294, -3.804, 9.24], [-9.884, -9.51, 9.24], [-6.589, 1.902, 9.24], [-1.647, -0.951, 9.24], [-6.589, -7.608, 9.24], [-9.884, -7.608, 9.24], [-13.178, -7.608, 9.24], [-4.942, -4.755, 9.24], [-8.236, -4.755, 9.24], [-11.531, -4.755, 9.24], [-3.294, -1.902, 9.24], [-6.589, -1.902, 9.24], [-9.884, -1.902, 9.24], [-8.236, -10.461, 9.24], [-4.942, 0.951, 9.24], [-8.236, 0.951, 9.24], [-4.941, -8.555, 11.164], [-8.234, -8.553, 11.16], [-11.526, -8.553, 11.152], [-3.299, -5.71, 11.161], [-6.595, -5.708, 11.167], [-9.885, -5.704, 11.169], [-1.651, -2.854, 11.144], [-4.948, -2.857, 11.146], [-8.243, -2.858, 11.155], [0.004, 0.004, 11.148], [-3.292, 0.002, 11.142], [-6.59, 0.002, 11.14], [-8.243, -6.65, 13.142], [-11.525, -6.654, 13.127], [-6.585, -9.517, 13.108], [-6.601, -3.81, 13.109], [-9.892, -3.809, 13.128], [-4.951, -6.652, 13.129], [-4.942, -0.948, 13.071], [-8.242, -0.939, 13.077], [-3.302, -3.8, 13.09], [-9.877, -9.517, 13.094], [-6.581, 1.902, 13.085], [-1.639, -0.95, 13.083], [-6.589, -7.601, 13.13], [-9.878, -7.6, 13.125], [-13.171, -7.61, 13.103], [-4.953, -4.76, 13.113], [-8.244, -4.761, 13.137], [-11.528, -4.754, 13.136], [-3.3, -1.905, 13.078], [-6.597, -1.897, 13.08], [-9.892, -1.894, 13.096], [-8.226, -10.47, 13.09], [-4.933, 0.946, 13.076], [-8.236, 0.948, 13.082], [-4.96, -8.57, 14.989], [-8.236, -8.599, 14.961], [-11.509, -8.589, 14.95], [-3.285, -5.67, 14.982], [-6.591, -5.699, 15.056], [-9.908, -5.701, 15.076], [-1.669, -2.834, 14.952], [-4.975, -2.834, 14.912], [-8.245, -2.803, 14.936], [0.04, -0.032, 14.965], [-3.282, -0.026, 14.941], [-6.578, 0.004, 14.93], [-12.278, -0.349, 18.223], [-8.316, -0.137, 18.217], [-12.888, 3.4, 18.295], [-16.567, -4.491, 18.331], [-12.566, -3.98, 18.296], [-16.432, -1.12, 18.234], [-16.151, -8.133, 18.265], [-20.564, -4.621, 18.296], [-14.87, 1.142, 20.727], [-10.993, 1.271, 20.758], [-7.178, 1.749, 20.742], [-18.332, -2.766, 20.806], [-14.394, -2.396, 20.767], [-10.481, -2.048, 20.733], [-18.137, -6.432, 20.813], [-14.084, -6.006, 20.794], [-12.746, -0.509, 23.648], [-8.834, -0.152, 23.648], [-13.158, 3.058, 23.648], [-16.247, -4.432, 23.648], [-12.334, -4.075, 23.648], [-16.658, -0.866, 23.648], [-15.835, -7.998, 23.648], [-20.159, -4.788, 23.648], [-14.908, 1.096, 26.263], [-10.996, 1.453, 26.263], [-7.084, 1.809, 26.263], [-18.408, -2.827, 26.263], [-14.496, -2.47, 26.263], [-10.584, -2.114, 26.263], [-17.997, -6.393, 26.263], [-14.084, -6.037, 26.263]]}, "structure_relaxed_by_DFT": {"cell_angstrom": [[-8.236, 2.853, 0.0], [-6.589, -11.412, 0.0], [0.0, 0.0, 31.763]], "elements": ["B", "B", "B", "B", "B", "B", "B", "B", "B", "B", "B", "B", "B", "B", "B", "B", "B", "B", "B", "B", "B", "B", "B", "B", "Y", "Y", "Y", "Y", "Y", "Y", "Y", "Y", "Y", "Y", "Y", "Y", "B", "B", "B", "B", "B", "B", "B", "B", "B", "B", "B", "B", "B", "B", "B", "B", "B", "B", "B", "B", "B", "B", "B", "B", "Y", "Y", "Y", "Y", "Y", "Y", "Y", "Y", "Y", "Y", "Y", "Y", "B", "B", "B", "B", "B", "B", "B", "B", "B", "B", "B", "B", "B", "B", "B", "B", "B", "B", "B", "B", "B", "B", "B", "B", "Y", "Y", "Y", "Y", "Y", "Y", "Y", "Y", "Y", "Y", "Y", "Y", "La", "La", "La", "La", "La", "La", "La", "La", "La", "La", "La", "La", "La", "La", "La", "La", "La", "La", "La", "La", "La", "La", "La", "La", "La", "La", "La", "La", "La", "La", "La", "La"], "positions_angstrom": [[-8.238, -6.657, 5.5], [-11.533, -6.657, 5.5], [-6.591, -9.51, 5.5], [-6.591, -3.804, 5.5], [-9.886, -3.804, 5.5], [-4.944, -6.657, 5.5], [-4.944, -0.951, 5.5], [-8.238, -0.951, 5.5], [-3.297, -3.804, 5.5], [-9.886, -9.51, 5.5], [-6.591, 1.902, 5.5], [-1.65, -0.951, 5.5], [-6.586, -7.608, 5.5], [-9.881, -7.608, 5.5], [-13.175, -7.608, 5.5], [-4.939, -4.755, 5.5], [-8.234, -4.755, 5.5], [-11.528, -4.755, 5.5], [-3.292, -1.902, 5.5], [-6.586, -1.902, 5.5], [-9.881, -1.902, 5.5], [-8.234, -10.461, 5.5], [-4.939, 0.951, 5.5], [-8.234, 0.951, 5.5], [-4.942, -8.559, 7.255], [-8.236, -8.559, 7.255], [-11.53, -8.559, 7.255], [-3.294, -5.706, 7.255], [-6.589, -5.706, 7.255], [-9.883, -5.706, 7.255], [-1.647, -2.853, 7.255], [-4.942, -2.853, 7.255], [-8.236, -2.853, 7.255], [-6.589, -11.412, 7.255], [-3.294, 0.0, 7.255], [-6.589, 0.0, 7.255], [-8.236, -6.657, 9.24], [-11.531, -6.657, 9.24], [-6.589, -9.51, 9.24], [-6.589, -3.804, 9.24], [-9.884, -3.804, 9.24], [-4.942, -6.657, 9.24], [-4.942, -0.951, 9.24], [-8.236, -0.951, 9.24], [-3.294, -3.804, 9.24], [-9.884, -9.51, 9.24], [-6.589, 1.902, 9.24], [-1.647, -0.951, 9.24], [-6.589, -7.608, 9.24], [-9.884, -7.608, 9.24], [-13.178, -7.608, 9.24], [-4.942, -4.755, 9.24], [-8.236, -4.755, 9.24], [-11.531, -4.755, 9.24], [-3.294, -1.902, 9.24], [-6.589, -1.902, 9.24], [-9.884, -1.902, 9.24], [-8.236, -10.461, 9.24], [-4.942, 0.951, 9.24], [-8.236, 0.951, 9.24], [-4.942, -8.557, 11.163], [-8.234, -8.555, 11.162], [-11.527, -8.555, 11.156], [-3.295, -5.713, 11.157], [-6.59, -5.711, 11.16], [-9.884, -5.707, 11.162], [-1.652, -2.854, 11.141], [-4.946, -2.857, 11.146], [-8.238, -2.859, 11.153], [0.005, 0.003, 11.147], [-3.291, 0.002, 11.141], [-6.59, 0.001, 11.139], [-8.235, -6.649, 13.132], [-11.532, -6.65, 13.123], [-6.588, -9.516, 13.111], [-6.594, -3.819, 13.105], [-9.882, -3.817, 13.121], [-4.939, -6.657, 13.13], [-4.943, -0.939, 13.086], [-8.243, -0.94, 13.082], [-3.302, -3.806, 13.089], [-9.879, -9.526, 13.101], [-6.582, 1.893, 13.097], [-1.641, -0.948, 13.092], [-6.591, -7.6, 13.131], [-9.88, -7.596, 13.122], [-13.17, -7.604, 13.106], [-4.94, -4.764, 13.107], [-8.237, -4.769, 13.124], [-11.534, -4.76, 13.133], [-3.302, -1.896, 13.088], [-6.594, -1.888, 13.088], [-9.883, -1.896, 13.093], [-8.229, -10.472, 13.094], [-4.94, 0.937, 13.091], [-8.241, 0.945, 13.09], [-4.984, -8.574, 15.014], [-8.257, -8.596, 14.96], [-11.506, -8.594, 14.936], [-3.25, -5.67, 14.976], [-6.562, -5.687, 15.041], [-9.901, -5.704, 15.059], [-1.692, -2.839, 14.942], [-4.974, -2.833, 14.911], [-8.224, -2.818, 14.923], [0.047, -0.028, 14.953], [-3.269, -0.026, 14.975], [-6.608, -0.003, 14.974], [-12.673, -0.443, 18.274], [-8.79, -0.169, 18.282], [-13.11, 3.076, 18.261], [-16.257, -4.448, 18.266], [-12.323, -3.99, 18.256], [-16.585, -0.876, 18.275], [-15.816, -8.045, 18.286], [-20.182, -4.763, 18.263], [-14.834, 1.083, 20.856], [-10.953, 1.478, 20.839], [-7.068, 1.822, 20.85], [-18.429, -2.815, 20.821], [-14.438, -2.448, 20.845], [-10.52, -2.082, 20.856], [-18.021, -6.364, 20.874], [-14.106, -6.021, 20.844], [-12.723, -0.495, 23.498], [-8.81, -0.139, 23.498], [-13.134, 3.071, 23.498], [-16.223, -4.418, 23.498], [-12.311, -4.062, 23.498], [-16.635, -0.852, 23.498], [-15.811, -7.985, 23.498], [-20.135, -4.775, 23.498], [-14.885, 1.109, 26.113], [-10.972, 1.466, 26.113], [-7.06, 1.823, 26.113], [-18.385, -2.814, 26.113], [-14.473, -2.457, 26.113], [-10.561, -2.1, 26.113], [-17.973, -6.38, 26.113], [-14.061, -6.023, 26.113]]}, "run_times": ["search of a film's placings with PET-MAD (140 atoms): 71 s on 16 vCPUs (AMD EPYC).", "r²SCAN+rVV10 relaxation of a slab, 5 runs (32 to 140 atoms): 78 to 1,069 s each on 16 vCPUs (Intel Xeon).", "r²SCAN+rVV10 relaxation of a joined cell (140 atoms): 167 s on 16 vCPUs (AMD EPYC).", "r²SCAN+rVV10 relaxation of a bare slab, 2 runs (108 atoms): 70 to 76 s each on 16 vCPUs (AMD EPYC).", "r²SCAN+rVV10 relaxation of a bare film in the DFT code, 2 runs (32 atoms): 53 to 86 s each on 16 vCPUs (AMD EPYC)."]}